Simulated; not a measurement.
{"formula": "CdZnTeSe", "space_group": "I2_12_12_1", "property": "Bader charges", "method": {"name": "r²SCAN+rVV10, with Bader's analysis of the density", "program": "our DFT code", "known_error": "In our tests on over 100 crystals, our DFT code's and VASP's mean charges of an element differed by 0.01 e in the median, and by about 0.3 e at most, in perchlorates, where our DFT code's match a calculation with all the electrons."}, "notes": ["A Bader charge is not an oxidation state: in a salt it's usually smaller, and in an alloy it also counts how the atoms share the space.", "Our own script averages the atoms' charges, and gives any maximum of the density on a bond between two like atoms of a non-metal or metalloid to those atoms.", "The values leave out spin–orbit coupling.", "The remaining notes are on the crystal's structure and ground state.", "Without spin–orbit coupling, a narrow gap in r²SCAN+rVV10 of a compound of Sb, Te, Hg or Tl can be too wide as well as too narrow.", "With spin–orbit coupling a gap in r²SCAN+rVV10 is usually too narrow, so it needn't be nearer the real one than the gap without."], "values": {"mean_charges_e": {"Cd": 0.7, "Zn": 0.72, "Te": -0.6, "Se": -0.82}, "mean_basin_volumes_Å3": {"Cd": 23.0, "Zn": 15.8, "Te": 40.3, "Se": 33.3}}, "structure": {"cell": {"a": 6.113, "b": 6.133, "c": 11.994}, "sites": [["Cd", "4c", 0, 0.25, 0.1165], ["Zn", "4c", 0, 0.25, 0.6147], ["Te", "4a", 0.2758, 0, 0.25], ["Se", "4b", 0.25, 0.527, 0]], "relaxed_in": "r²SCAN+rVV10", "starting_structure": "a calculated one from the Open Quantum Materials Database"}, "ground_state": {"method": "r²SCAN+rVV10", "program": "our DFT code", "energy_above_hull_meV_per_atom": 44, "magnetic_order": "none"}, "run_times": {"this_property": ["Our DFT code, r²SCAN+rVV10 single point with Bader charges (8 atoms, 200 k-points): 41 s on 4 vCPUs (AMD EPYC)."]}}